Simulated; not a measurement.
{"formula": "FeSn(PO4)2", "space_group": "P2_1/m", "property": "Raman spectrum", "method": {"name": "harmonic modes at Γ, from force constants by displacements in r²SCAN+U", "program": "The DFT code, with our own scripts for the modes and their symmetries", "known_error": "In our tests on 11 magnets with a gap, ten of them with a U, half of 62 measured Raman lines were met within 1.2%, and nine in ten within 3.8%."}, "notes": ["Only a few kinds of bond are examined in naming a mode's motion, so it may also stretch others.", "The magnetic order has less symmetry than the atoms, and the modes are averaged over its domains, so any splitting that it causes is left out.", "Scattering by magnons is left out.", "The values leave out spin–orbit coupling.", "The remaining notes are on the crystal's structure and ground state.", "In our tests on oxides, the gap in r²SCAN with a U missed measured ones by 0.5 eV on average, and was about as often too wide as too narrow.", "r²SCAN+U can choose the wrong magnetic order, or give one to a crystal that really has none."], "structure": {"cell": {"a": 4.945, "b": 5.937, "c": 9.886, "beta": 91.1}, "sites": [["Fe", "2e", 0.0696, 0.25, 0.2262], ["Sn", "2e", 0.4319, 0.25, 0.7233], ["P", "2e", 0.6102, 0.25, 0.4117], ["P", "2e", 0.865, 0.25, 0.9091], ["O", "2e", 0.1643, 0.25, 0.8717], ["O", "2e", 0.3093, 0.25, 0.3898], ["O", "2e", 0.6823, 0.25, 0.5637], ["O", "2e", 0.8418, 0.25, 0.0598], ["O", "4f", 0.2911, 0.5503, 0.1618], ["O", "4f", 0.2476, 0.5443, 0.6567]], "relaxed_in": "r²SCAN+U (U = 2.5 eV on Fe)", "starting_structure": "a calculated one from the Materials Project"}, "values": {"lines_allowed_by_symmetry": 36, "strongest_line_cm-1": null, "strongest_line_percent_of_area": null, "strongest_line_efficiency_1e-9_per_cm_per_sr": null, "total_efficiency_1e-9_per_cm_per_sr": null, "lines": [{"frequency_cm-1": 66, "symmetry": "Ag", "kinetic_energy_and_motion": "Sn 35%, O 35%, Fe 16%"}, {"frequency_cm-1": 87, "symmetry": "Bg", "kinetic_energy_and_motion": "Sn 44%, Fe 28%, O 19%"}, {"frequency_cm-1": 128, "symmetry": "Ag", "kinetic_energy_and_motion": "Sn 38%, Fe 30%, O 20%"}, {"frequency_cm-1": 132, "symmetry": "Bg", "kinetic_energy_and_motion": "O 58%, Fe 23%"}, {"frequency_cm-1": 143, "symmetry": "Ag", "kinetic_energy_and_motion": "Fe 40%, O 28%, Sn 17%"}, {"frequency_cm-1": 149, "symmetry": "Bg", "kinetic_energy_and_motion": "O 95%; turns PO₄ groups"}, {"frequency_cm-1": 163, "symmetry": "Ag", "kinetic_energy_and_motion": "Fe 40%, O 34%, Sn 17%"}, {"frequency_cm-1": 182, "symmetry": "Bg", "kinetic_energy_and_motion": "O 53%, Fe 23%, Sn 18%"}, {"frequency_cm-1": 194, "symmetry": "Ag", "kinetic_energy_and_motion": "O 73%, P 18%"}, {"frequency_cm-1": 200, "symmetry": "Bg", "kinetic_energy_and_motion": "O 61%, P 19%, Fe 19%; shifts PO₄ groups"}, {"frequency_cm-1": 215, "symmetry": "Ag", "kinetic_energy_and_motion": "O 52%, Sn 28%"}, {"frequency_cm-1": 225, "symmetry": "Bg", "kinetic_energy_and_motion": "O 76%, P 21%; shifts PO₄ groups"}, {"frequency_cm-1": 286, "symmetry": "Ag", "kinetic_energy_and_motion": "O 62%, Fe 15%, P 15%"}, {"frequency_cm-1": 302, "symmetry": "Ag", "kinetic_energy_and_motion": "O 71%"}, {"frequency_cm-1": 305, "symmetry": "Bg", "kinetic_energy_and_motion": "O 92%; turns PO₄ groups"}, {"frequency_cm-1": 314, "symmetry": "Bg", "kinetic_energy_and_motion": "O 84%"}, {"frequency_cm-1": 340, "symmetry": "Ag", "kinetic_energy_and_motion": "O 48%, Sn 28%, P 19%"}, {"frequency_cm-1": 354, "symmetry": "Bg", "kinetic_energy_and_motion": "O 96%; bends PO₄ groups"}, {"frequency_cm-1": 365, "symmetry": "Ag", "kinetic_energy_and_motion": "O 66%, Fe 20%"}, {"frequency_cm-1": 454, "symmetry": "Bg", "kinetic_energy_and_motion": "O 91%; stretches Sn–O"}, {"frequency_cm-1": 487, "symmetry": "Ag", "kinetic_energy_and_motion": "O 95%; bends PO₄ groups"}, {"frequency_cm-1": 505, "symmetry": "Ag", "kinetic_energy_and_motion": "O 88%; bends PO₄ groups"}, {"frequency_cm-1": 552, "symmetry": "Bg", "kinetic_energy_and_motion": "O 72%, P 26%; bends PO₄ groups"}, {"frequency_cm-1": 564, "symmetry": "Bg", "kinetic_energy_and_motion": "O 84%; bends PO₄ groups"}, {"frequency_cm-1": 577, "symmetry": "Ag", "kinetic_energy_and_motion": "O 67%, P 28%; bends PO₄ groups"}, {"frequency_cm-1": 579, "symmetry": "Ag", "kinetic_energy_and_motion": "O 72%, P 23%; bends PO₄ groups"}, {"frequency_cm-1": 650, "symmetry": "Ag", "kinetic_energy_and_motion": "O 76%, P 23%; bends PO₄ groups"}, {"frequency_cm-1": 677, "symmetry": "Ag", "kinetic_energy_and_motion": "O 75%, P 23%; bends PO₄ groups"}, {"frequency_cm-1": 900, "symmetry": "Bg", "kinetic_energy_and_motion": "O 59%, P 41%; stretches P–O antisymmetrically"}, {"frequency_cm-1": 940, "symmetry": "Ag", "kinetic_energy_and_motion": "O 79%, P 20%; stretches P–O"}, {"frequency_cm-1": 941, "symmetry": "Bg", "kinetic_energy_and_motion": "O 58%, P 41%; stretches P–O antisymmetrically"}, {"frequency_cm-1": 956, "symmetry": "Ag", "kinetic_energy_and_motion": "O 86%; stretches P–O"}, {"frequency_cm-1": 1009, "symmetry": "Ag", "kinetic_energy_and_motion": "O 76%, P 24%; stretches P–O"}, {"frequency_cm-1": 1064, "symmetry": "Ag", "kinetic_energy_and_motion": "O 75%, P 25%; stretches P–O antisymmetrically"}, {"frequency_cm-1": 1146, "symmetry": "Ag", "kinetic_energy_and_motion": "O 63%, P 37%; stretches P–O antisymmetrically"}, {"frequency_cm-1": 1165, "symmetry": "Ag", "kinetic_energy_and_motion": "O 61%, P 39%; stretches P–O antisymmetrically"}], "optical_modes_by_where_symmetry_allows_them": {"Raman": "22Ag + 14Bg", "infrared": "13Au + 20Bu"}}, "ground_state": {"method": "r²SCAN+U", "program": "dft", "energy_above_hull_meV_per_atom": 29, "magnetic_order": "antiferromagnetic"}, "notes_on_the_results": {"notes": ["The lines' areas aren't calculated. The DFT code gives a magnet's only in a GGA, and in PBEsol without a U this one has no gap, or almost none.", "A separate calculation of its harmonic spectrum, by frozen waves, found no imaginary mode at its own wavevectors."]}, "run_times": {"this_property": ["r²SCAN+U finite-difference Γ-point phonons with their ground state (48 atoms, 30 k-points, spin-polarised): 2.1 h on 16 vCPUs (Intel Xeon).", "PBEsol single point (48 atoms, 18 k-points, spin-polarised): 10 s on 16 vCPUs (Intel Xeon).", "Together these used 33 vCPU-hours."]}}